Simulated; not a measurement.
{"conductor": "Ru (hcp)", "boundary": "(10-13)[1-210] symmetric tilt boundary", "disorientation_deg": 62, "guest": "N", "series": ["The resistance that guests add to the (10-13)[1-210] symmetric tilt boundary of Ru (hcp)", "The resistance that N adds to conductors' grain boundaries"], "method": "Landauer transmission at zero bias between two semi-infinite perfect crystals, from plane-wave PAW DFT in our DFT code, in r²SCAN, PBEsol and LAK (the meta-GGA of Lebeda, Aschebrock and Kümmel), all on one structure. The junction's potential comes from a slab of 79 atoms, with about 15 Å or more of each crystal, k-points that span 38 Å or more, a Gaussian smearing of 0.1 eV and no search for lower electronic states. Each crystal's potential comes from a bulk run of its own. The plane waves fade out smoothly around 510 eV in r²SCAN, 480 eV in PBEsol and 570 eV in LAK. The conductance per area, G, is averaged over the electrons' energies at 300 K, with the atoms at rest, and is summed over 951 inequivalent k-points in r²SCAN, which the program refined. With G₁ and G₂ the perfect crystals' ballistic conductances, the specific resistance is 1/G − (1/G₁ + 1/G₂)/2, a formula that takes the arriving electrons' directions to be randomised. 1 fΩ m² is 10⁻¹⁵ Ω m². Those sizes and methods are of the cell with 4.5 guests per nm². The clean boundary has the same cutoffs, in its own repeat.", "structure_found_by": "The clean boundary is flat, ordered and at 0 K. 1,768 trials on interatomic potentials, ranked by the learned potential PET-MAD, proposed its forms. r²SCAN relaxed the best in a periodic bicrystal, whose boundaries are about 13 Å apart, and this is the lowest that ended soundly, or the simplest that ties with it. It was then set between two perfect crystals at r²SCAN's lattice, which were held at the offset of that bicrystal's grains, and r²SCAN relaxed the 18 Å between them again, in a slab with about 7 Å or more of each. At 1.5 guests per nm², a learned potential proposed the guest's sites, r²SCAN relaxed 7 of them, and the lowest sound one was taken. Each denser cell starts from that site in a smaller repeat, with no new search, so it needn't be the lowest form at its coverage, and whether it would form wasn't calculated. Every cell was relaxed as a bicrystal with guests at one of its two boundaries, whose grains could part and slide, and then between perfect crystals as the clean one was. The guests are an ordered array, and not a random one. The dilute guest had no moment over 0.1 μB, so no cell has spin.", "tests": "On 15 ordered grain boundaries in 11 conductors, 25 Å of each crystal in the slab changed the resistance by at most 0.5%. Relaxing a region about 10 Å thicker around each of those boundaries changed its resistance by at most 2%. As a second code, SIESTA with TBtrans repeated 200 of our smaller ordered boundaries in PBEsol, on the same structures and by the same formula. Of those, 95 had a guest, and 183 were drawn at random. It gave no result on 2 more. Our DFT code's whole resistance differed from SIESTA's by a median 1.3%, and by at most 20%. In seven null tests, in which the guest was the host's own atom in a shaken supercell, the resistance came within 1.5% of the clean boundary's, and our margin for a real change is twice that. Without the refined run, what the guests add in the main method moved by a median 0.2% of the clean boundary's resistance, and by at most 3%, in 51 cells of 19 cases. A null test at copper's coherent twin was then 3.6% off, so without that run the margin is 7% at a boundary that reflects under a tenth.", "lab_check": "We found no usable measurement of what a known amount of an impurity adds to a boundary's resistance. On elemental metals' clean boundaries this method missed its lab check, as in earlier studies, since real polycrystals resisted up to several times as much.", "the_dilute_site": {"about": "In r²SCAN, PBEsol and RPBE, on r²SCAN's structures, scaled to each method's lattice, at a fixed length and at 0 K. A negative energy favours the boundary over the guest's lowest site in the bulk. In 20 tests, twice the area moved such an energy by about 0.04 eV on average (3 to 6% of the mean size), and by 0.2 eV at most. The lab check above isn't of these energies.", "sort": "an added atom", "distance_from_the_boundary's_plane_A": 0.0, "segregation_energy_eV": {"r²SCAN": -1.35, "PBEsol": -1.34, "RPBE": -1.26}}, "by_coverage": [{"guests_per_nm2": 1.5, "guests'_spacing_along_their_rows_and_between_those_A": [8.1, 8.2], "doubts": ["Some of these results are doubtful; see the notes after them."], "results": {"r²SCAN": {"specific_resistance_fOhm_m2": 0.36, "conductance_per_fOhm_m2": 1.079, "perfect_crystal's_ballistic_conductance_per_fOhm_m2": 1.76, "percent_of_channels_reflected": 38.8, "program's_estimate_of_the_k_sum's_error_in_the_conductance_percent": 0.8}, "PBEsol": {"specific_resistance_fOhm_m2": 0.361, "conductance_per_fOhm_m2": 1.073, "perfect_crystal's_ballistic_conductance_per_fOhm_m2": 1.75, "percent_of_channels_reflected": 38.7, "program's_estimate_of_the_k_sum's_error_in_the_conductance_percent": 0.8}, "LAK": {"specific_resistance_fOhm_m2": 0.362, "conductance_per_fOhm_m2": 1.08, "perfect_crystal's_ballistic_conductance_per_fOhm_m2": 1.77, "percent_of_channels_reflected": 39.0, "program's_estimate_of_the_k_sum's_error_in_the_conductance_percent": 0.8}}, "clean_boundary's_specific_resistance_fOhm_m2": {"r²SCAN": 0.318, "PBEsol": 0.32, "LAK": 0.319}, "added_resistance_fOhm_m2": {"r²SCAN": 0.041, "PBEsol": 0.04, "LAK": 0.043}, "added_as_percent_of_the_clean": {"r²SCAN": 13, "PBEsol": 13, "LAK": 14}, "agreement": "All 3 methods with a value have it raise the resistance, by 13% to 14%.", "in_r²SCAN": {"guest's_neighbours_within_1.25_times_its_shortest_bonds_A": {"Ru": [1.92, 1.97, 1.97, 1.97, 1.97]}, "widening_over_the_clean_boundary_A": 0.07, "grains'_slide_from_the_start_A": 0.0, "largest_change_in_a_distance_under_3.5_A_from_the_start_A": 0.01, "guest's_Bader_charge_e": -1.06}, "notes_on_the_results": {"doubts": ["In r²SCAN and PBEsol and LAK this cell or the clean one lacks the second, refined self-consistent run, so their difference is less sure.", "In the transmission's longer slab r²SCAN leaves a force of 0.16 eV/Å on a relaxed atom."]}}, {"guests_per_nm2": 2.25, "guests'_spacing_along_their_rows_and_between_those_A": [5.4, 8.2], "doubts": ["Some of these results are doubtful; see the notes after them."], "results": {"r²SCAN": {"specific_resistance_fOhm_m2": 0.39, "conductance_per_fOhm_m2": 1.043, "perfect_crystal's_ballistic_conductance_per_fOhm_m2": 1.76, "percent_of_channels_reflected": 40.7, "program's_estimate_of_the_k_sum's_error_in_the_conductance_percent": 0.9}, "PBEsol": {"specific_resistance_fOhm_m2": 0.389, "conductance_per_fOhm_m2": 1.04, "perfect_crystal's_ballistic_conductance_per_fOhm_m2": 1.75, "percent_of_channels_reflected": 40.5, "program's_estimate_of_the_k_sum's_error_in_the_conductance_percent": 0.9}, "LAK": {"specific_resistance_fOhm_m2": 0.394, "conductance_per_fOhm_m2": 1.041, "perfect_crystal's_ballistic_conductance_per_fOhm_m2": 1.76, "percent_of_channels_reflected": 41.0, "program's_estimate_of_the_k_sum's_error_in_the_conductance_percent": 0.9}}, "clean_boundary's_specific_resistance_fOhm_m2": {"r²SCAN": 0.318, "PBEsol": 0.32, "LAK": 0.319}, "added_resistance_fOhm_m2": {"r²SCAN": 0.072, "PBEsol": 0.069, "LAK": 0.076}, "added_as_percent_of_the_clean": {"r²SCAN": 23, "PBEsol": 22, "LAK": 24}, "agreement": "All 3 methods with a value have it raise the resistance, by 22% to 24%.", "in_r²SCAN": {"guest's_neighbours_within_1.25_times_its_shortest_bonds_A": {"Ru": [1.93, 1.97, 1.97, 1.97, 1.97]}, "widening_over_the_clean_boundary_A": 0.1, "grains'_slide_from_the_start_A": 0.0, "largest_change_in_a_distance_under_3.5_A_from_the_start_A": 0.07, "guest's_Bader_charge_e": -1.06}, "notes_on_the_results": {"doubts": ["In r²SCAN and PBEsol and LAK this cell or the clean one lacks the second, refined self-consistent run, so their difference is less sure.", "In the transmission's longer slab r²SCAN leaves a force of 0.15 eV/Å on a relaxed atom."]}}, {"guests_per_nm2": 4.5, "guests'_spacing_along_their_rows_and_between_those_A": [2.7, 8.2], "doubts": ["Some of these results are doubtful; see the notes after them."], "results": {"r²SCAN": {"specific_resistance_fOhm_m2": 0.452, "conductance_per_fOhm_m2": 0.9809, "perfect_crystal's_ballistic_conductance_per_fOhm_m2": 1.76, "percent_of_channels_reflected": 44.3, "program's_estimate_of_the_k_sum's_error_in_the_conductance_percent": 0.7}, "PBEsol": {"specific_resistance_fOhm_m2": 0.449, "conductance_per_fOhm_m2": 0.9808, "perfect_crystal's_ballistic_conductance_per_fOhm_m2": 1.75, "percent_of_channels_reflected": 44.0, "program's_estimate_of_the_k_sum's_error_in_the_conductance_percent": 0.7}, "LAK": {"specific_resistance_fOhm_m2": 0.458, "conductance_per_fOhm_m2": 0.9771, "perfect_crystal's_ballistic_conductance_per_fOhm_m2": 1.77, "percent_of_channels_reflected": 44.8, "program's_estimate_of_the_k_sum's_error_in_the_conductance_percent": 0.7}}, "clean_boundary's_specific_resistance_fOhm_m2": {"r²SCAN": 0.318, "PBEsol": 0.32, "LAK": 0.319}, "added_resistance_fOhm_m2": {"r²SCAN": 0.133, "PBEsol": 0.129, "LAK": 0.139}, "added_as_percent_of_the_clean": {"r²SCAN": 42, "PBEsol": 40, "LAK": 44}, "agreement": "All 3 methods with a value have it raise the resistance, by 40% to 44%.", "in_r²SCAN": {"guest's_neighbours_within_1.25_times_its_shortest_bonds_A": {"Ru": [1.91, 1.98, 1.98, 1.98, 1.98]}, "widening_over_the_clean_boundary_A": 0.22, "grains'_slide_from_the_start_A": 0.01, "largest_change_in_a_distance_under_3.5_A_from_the_start_A": 0.12, "guest's_Bader_charge_e": -1.05}, "notes_on_the_results": {"doubts": ["In r²SCAN and PBEsol and LAK this cell or the clean one lacks the second, refined self-consistent run, so their difference is less sure.", "In the transmission's longer slab r²SCAN leaves a force of 0.15 eV/Å on a relaxed atom."]}}], "the_boundary": {"about": "In r²SCAN, for the clean boundary in the periodic bicrystal. A bond joins atoms within 3.24 Å. An atom is disturbed if its neighbours lie, as a root mean square, over a tenth of the shortest bond from their places in either grain.", "lattice_constants_A": [2.704, 2.704, 4.262], "energy_J_m2": 0.772, "excess_volume_A3_per_A2": 0.11, "repeat's_area_A2": 22.2, "the_boundary's_plane_is": "a mirror", "disturbed_atoms_per_nm2": 18.0, "net_bonds_missing_per_nm2": 4.5, "shortest_distances_A": {"bicrystal": {"Ru–Ru": 2.51}, "bulk": {"Ru–Ru": 2.64}}}, "structure_at_4.5_guests_per_nm2": {"guest's_place_among_the_atoms_between_counted_from_0": 16, "repeat_in_the_plane_A": [[2.7041, 0.0, 0.0], [-1.3521, 8.2173, 0.0]], "lower_crystal": {"fills_the_heights_below_A": 4.308, "vectors_A": [[-2.7041, 0.0, 0.0], [1.3521, -8.2173, 0.0], [-1.3521, 2.0022, 1.2147]], "atoms_A": [["Ru", 0.676, 3.325, 5.017], ["Ru", 2.028, 2.887, 7.244]]}, "atoms_between_A": [["Ru", 0.676, 7.085, 4.82], ["Ru", 0.676, 3.31, 5.03], ["Ru", 0.676, 0.878, 6.027], ["Ru", -0.676, 5.319, 6.239], ["Ru", 2.028, 2.884, 7.24], ["Ru", 0.676, 7.331, 7.429], ["Ru", 0.676, 4.88, 8.472], ["Ru", 0.676, 1.104, 8.663], ["Ru", -0.676, 6.862, 9.644], ["Ru", 2.028, 3.123, 9.892], ["Ru", 2.028, 0.711, 10.857], ["Ru", 0.676, 5.081, 11.16], ["Ru", -0.676, 7.069, 12.173], ["Ru", 0.676, 2.73, 12.194], ["Ru", -0.676, 4.617, 13.589], ["Ru", 2.028, 1.06, 13.589], ["N", 0.676, 7.37, 13.589], ["Ru", 0.676, 2.73, 14.984], ["Ru", -0.676, 7.069, 15.005], ["Ru", 0.676, 5.081, 16.017], ["Ru", 2.028, 0.711, 16.32], ["Ru", 2.028, 3.123, 17.286], ["Ru", -0.676, 6.862, 17.533], ["Ru", 0.676, 1.104, 18.514], ["Ru", 0.676, 4.881, 18.705], ["Ru", 0.676, 7.331, 19.748], ["Ru", 2.028, 2.884, 19.937], ["Ru", -0.676, 5.319, 20.938], ["Ru", 0.676, 0.878, 21.151], ["Ru", 0.676, 3.311, 22.148], ["Ru", 0.676, 7.085, 22.357]], "upper_crystal": {"fills_the_heights_above_A": 22.869, "vectors_A": [[2.7041, 0.0, 0.0], [-1.3521, 8.2173, 0.0], [1.3521, -2.0022, 1.2147]], "atoms_A": [["Ru", 2.028, 2.887, 19.934], ["Ru", 0.676, 3.325, 22.161]]}}, "run_times": ["r²SCAN relaxation between two leads, in our DFT code (54 atoms): 9 s on one H200.", "r²SCAN relaxation of a bicrystal and its third vector, in our DFT code, 4 runs (88 to 133 atoms): 36 to 245 s each on 32 vCPUs (AMD EPYC, AMD EPYC 9755, Intel Xeon).", "r²SCAN relaxation between two leads, in our DFT code, 3 runs (55 to 163 atoms): 124 to 703 s each on 32 vCPUs (AMD EPYC, AMD EPYC 9755).", "r²SCAN transmission in our DFT code, 3 runs (78 to 235 atoms): 615 to 8,458 s each on 32 vCPUs (AMD EPYC 9755).", "PBEsol transmission in our DFT code, 3 runs (78 to 235 atoms): 609 to 5,060 s each on 32 vCPUs (AMD EPYC 9755).", "LAK transmission in our DFT code, in which at least one calculation stopped for want of memory (235 atoms): 716 s on 32 vCPUs (Intel Xeon).", "LAK transmission in our DFT code, 2 runs (79 to 235 atoms): 102 to 296 s each on one H100.", "LAK transmission in our DFT code, 2 runs (78 to 157 atoms): 797 to 3,682 s each on 32 vCPUs (AMD EPYC 9755).", "r²SCAN relaxation of a bicrystal and its third vector, in our DFT code, 2 runs (44 to 45 atoms): 25 to 75 s each on 16 vCPUs (AMD EPYC, AMD EPYC 9R45).", "r²SCAN transmission in our DFT code (79 atoms): 113 s on one H100.", "PBEsol transmission in our DFT code (79 atoms): 92 s on one H100."]}